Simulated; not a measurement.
{"formula": "MgNi6Si6", "space_group": "P6/mmm", "property": "Bader charges", "method": {"name": "r²SCAN, with Bader's analysis of the density", "program": "our DFT code", "known_error": "In our tests on over 100 crystals, our DFT code's and VASP's mean charges of an element differed by 0.01 e in the median, and by about 0.3 e at most, in perchlorates, where our DFT code's match a calculation with all the electrons."}, "notes": ["Sites are numbered by element in the order of the structure's list, and are given only where an element's atoms differ by 0.05 e or more.", "A Bader charge is not an oxidation state: in a salt it's usually smaller, and in an alloy it also counts how the atoms share the space.", "Our own script averages the atoms' charges, and gives any maximum of the density on a bond between two like atoms of a non-metal or metalloid to those atoms.", "Electrons between the atoms, as in an electride, count as an atom's unless the density has a maximum there."], "values": {"mean_charges_e": {"Mg": 1.67, "Ni": -0.42, "Si": 0.14}, "charges_of_unlike_sites_e": {"Si1": -0.08, "Si2": 0.44, "Si3": 0.06}, "mean_basin_volumes_Å3": {"Mg": 5.3, "Ni": 11.5, "Si": 13.5}}, "structure": {"cell": {"a": 4.856, "c": 7.593}, "sites": [["Mg", "1a", 0, 0, 0], ["Ni", "6i", 0.5, 0, 0.2505], ["Si", "2c", "1/3", "2/3", 0], ["Si", "2d", "1/3", "2/3", 0.5], ["Si", "2e", 0, 0, 0.3462]], "relaxed_in": "r²SCAN", "starting_structure": "a calculated one from the Materials Project"}, "ground_state": {"method": "r²SCAN", "program": "our DFT code", "energy_above_hull_meV_per_atom": 65, "magnetic_order": "none"}, "run_times": {"this_property": ["Our DFT code, r²SCAN single point with Bader charges (13 atoms, 700 k-points): 31 s on 4 vCPUs (AMD EPYC)."]}}